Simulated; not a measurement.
{"formula": "GaHfSbO6", "space_group": "P4_2nm", "property": "band gap under pressure", "method": {"name": "r²SCAN, from cells of slightly less and more volume with the shape and atoms relaxed, at 0 K", "program": "dft", "known_error": "In our tests of r²SCAN on nine mostly stiff crystals without moments, the gap's dE/d ln V was on average 1.0 eV from the measured one and its dE/dP 7 meV per GPa, though a soft crystal's error per GPa can be many times that."}, "notes": ["The slopes leave out spin–orbit coupling, which can change them.", "The remaining notes are on the crystal's structure and ground state.", "The gap in r²SCAN is typically 20 to 30% too narrow, by our tests."], "values": {"gap_slope_with_pressure_meV_per_GPa": 47.4, "gap_slope_with_log_volume_eV": -10.1, "least_direct_gap_slope_with_log_volume_eV": -10.1, "hydrostatic_bulk_modulus_GPa": 213}, "structure": {"cell": {"a": 4.693, "c": 9.307}, "sites": [["Ga", "2a", 0, 0, 0], ["Hf", "2a", 0, 0, 0.3317], ["Sb", "2a", 0, 0, 0.6669], ["O", "4c", 0.1878, 0.1878, 0.8328], ["O", "4c", 0.1988, 0.1988, 0.5064], ["O", "4c", 0.2002, 0.2002, 0.1621]], "relaxed_in": "r²SCAN", "starting_structure": "a calculated one from the Alexandria database"}, "ground_state": {"method": "r²SCAN", "program": "dft", "energy_above_hull_meV_per_atom": 35, "band_gap_eV": 3.22, "band_gap_with_spin_orbit_eV": 3.22, "magnetic_order": "none"}, "notes_on_the_results": {"notes": ["With 2% less and more volume (steps of 0.02 in ln V), and the shape and atoms relaxed, the pressure changes by +4.48 and −4.05 GPa, which is a bulk modulus of 213 GPa. Each 1% of volume changes a by 0.39% and c by 0.21%.", "The r²SCAN gap changes by +206 meV when squeezed and by −199 meV when stretched, so dE/d ln V is −10.12 eV and dE/dP is 47.4 meV per GPa.", "The gap stays direct, so the least direct gap has nearly the same slope."]}, "run_times": {"this_property": ["r²SCAN relaxation in a fixed cell, 5 runs (18 atoms, 192 k-points): from 13 s (2 steps) to 23 s (4 steps) on 16 vCPUs (Intel Xeon), summing to 1.7 min.", "r²SCAN single point with band energies, 3 runs (18 atoms, 75 k-points, bands at 30 k-points): 37 to 38 s each on 4 vCPUs (Intel Xeon), summing to 1.9 min.", "Together these used 34 vCPU-minutes."]}}